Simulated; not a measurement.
{"formula": "Pu2NSCl2", "space_group": "Pmc2_1", "property": "refractive index and optical absorption", "method": {"name": "r²SCAN+rVV10 by independent particles, moved to HSE06's gap, without excitons, local fields, phonons or spin–orbit coupling", "program": "dft"}, "notes": ["The remaining notes are on the crystal's structure and ground state.", "A partly filled 5f shell has several states in r²SCAN, and a calculation can end in one that is up to 0.1 eV per atom above the lowest, with another gap and another ranking of the magnetic orders.", "r²SCAN puts the filled 5f levels of plutonium too high and the empty ones too low, so the real gap may be much wider than r²SCAN's, as it was by 1.5 to 2 eV in our tests of three dioxides.", "r²SCAN+rVV10 can choose the wrong magnetic order, or give one to a crystal that really has none."], "caution": "Some of these results are doubtful; see the notes after them.", "structure": {"cell": {"a": 3.86, "b": 9.962, "c": 7.045}, "sites": [["Pu", "2a", 0, 0.0708, 0], ["Pu", "2b", 0.5, 0.2429, 0.4047], ["N", "2a", 0, 0.1343, 0.3386], ["S", "2b", 0.5, 0.0721, 0.6999], ["Cl", "2a", 0, 0.4039, 0.5693], ["Cl", "2b", 0.5, 0.2939, 0.0286]], "relaxed_in": "r²SCAN+rVV10", "starting_structure": "a calculated one from the Alexandria database"}, "values": {"refractive_index_at_589_nm": null, "onset_of_direct_absorption_at_1_per_μm_eV": null}, "ground_state": {"method": "r²SCAN+rVV10", "program": "dft", "energy_above_hull_meV_per_atom": 95, "magnetic_order": "ferromagnetic", "kind_of_order_is_decided_in_this_method": false}, "notes_on_the_results": {"notes": ["The unshifted direct gap is under 0.15 eV. The dipoles grow as one over that gap, and a shift doesn't shrink them, so the absorption near the edge can be far too high. So none of the figures in these notes is given as a value.", "Optical spectrum by independent particles, in the DFT code with r²SCAN+rVV10, without excitons, local fields, phonons or spin–orbit coupling. Every transition is moved up by 1.06 eV, which makes the least direct gap 1.16 eV, as in HSE06. That is also its band gap, to within 0.02 eV.", "The transition across r²SCAN+rVV10's least direct gap, at Γ, is weak: its Kane energy 2|p|²/m is 0.03 eV, as a mean over polarisations (0.10 along a, 0.00 along b and 0.00 along c). That is summed over the 2 transitions within about 0.03 eV of the lowest. No transition at that point up to 3.0 eV higher has a mean Kane energy of 1 eV. But absorption is strong just above that gap, from transitions at other k-points, so this one doesn't describe the edge, which is given no Kane energy.", "Averaged over polarisations, absorption reaches 1 per μm (10⁴ cm⁻¹) at 1.16 eV, which is 0.01 eV above the band gap of 1.15 eV, and 10 per μm at 1.21 eV. At 589 nm (2.10 eV) it is 25 per μm.", "Some polarisation reaches 1 per μm at 1.16 eV, and at 1.30 eV all of them do, a spread of 0.14 eV. By axis, it is first reached at 1.16 eV along a, 1.30 eV along b and 1.29 eV along c.", "Up to 8 eV, the mean ε₂, smoothed by 0.1 eV, has peaks of 8.5 at 1.6 eV, 8.2 at 2.4 eV and 4.6 at 6.0 eV.", "With the ions held, the mean permittivity is 8.99 in the static limit, for a long-wave index of 3.00 and a birefringence of 0.401. At 589 nm the mean refractive index is 2.92 (3.27 along a, 2.61 along b and 2.85 along c), with a birefringence of 0.667. That photon's energy lies above the direct gap, so the index there is the real part of a complex one, and can change fast with the wavelength. The mean index doesn't rise from 656 nm to 486, where it is 2.88 and 1.72, so it has no Abbe number.", "Sunlight (AM1.5G) offers 42.2 mA/cm² above the band gap of 1.15 eV, of which a film 500 nm thick on a mirror, with no reflection at its front, absorbs 41.8. With only the radiative loss of a perfect absorber with that gap, the film's efficiency would be 33.1%.", "The shift exceeds the gap that it corrects, so the strength of the absorption near the edge is uncertain. In a magnet one shift for all transitions is crude, and those within an ion's own shell, which colour many such crystals, are missing. Local fields would lower the index and the absorption most for light polarised perpendicular to its layers. With Pu, spin–orbit coupling could lower the edge by anything from almost nothing to about 1.2 eV, and no value from this spectrum is corrected for that. If p, d or f levels of Pu form a band edge, spin–orbit coupling mixes them, which can brighten a weak or forbidden transition, though not one that parity forbids, and can shrink the spread between polarisations. r²SCAN+rVV10 misplaces the f levels of Pu, so the transitions from or to them are unreliable.", "The remaining notes are on the crystal's structure and ground state.", "The crystal's relaxation moved far from the starting structure.", "The ground state's moments on plutonium are the spins alone, without the orbital moments that spin–orbit coupling brings. The real moments on plutonium, and their order, may be quite different, or they may vanish.", "The magnetic order is undecided, since the lowest states are too close to rank with confidence."], "on_the_method": {"known_error": "Our tests don't cover a spectrum that fails its checks."}}, "run_times": {"this_property": ["HSE06 single point with band energies, 2 runs (12 atoms, 32 k-points, bands at 1 k-point, spin-polarised): 29 to 52 min each on 16 vCPUs (Intel Xeon).", "PBEsol+U single point, 2 runs (12 atoms, 8 k-points, spin-polarised): 40 s to 2.2 min each on 4 vCPUs (Intel Xeon).", "PBEsol+U search for the lowest filling of the orbitals (12 atoms, 8 k-points, spin-polarised, light settings): 4.7 min on 4 vCPUs (Intel Xeon).", "r²SCAN+rVV10 single point with independent-particle optics, 2 runs (12 atoms, 336 k-points, spin-polarised): 3.8 min (1 k-point for the optics, 64 empty bands) and 17 min (99 empty bands, k·p interpolation between the k-points) on 16 vCPUs (Intel Xeon).", "Together these used 27 vCPU-hours."]}}